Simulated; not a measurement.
{"material": "amorphous SiO₂/largely crystalline HfO₂ with an oxide layer of 50% Ag and 50% Tl", "family": "dipole layers between amorphous silica and largely crystalline hafnia", "design": {"dopant": "Ag", "codopant": "Tl", "share": 50}, "added_cations_1e14_per_cm2": {"Ag": 3.63, "Tl": 3.63}, "method": "Learned potentials made this structure. NEP89 quenched the two films, and PET-MAD relaxed them, and then, with every mass set to 25 u, melted the middle of the stack at 5000 K, held it at 3200 K for 4.5 ps, cooled it to 1400 K in 9 ps and then to 100 K, and relaxed it. r²SCAN at 500 eV (PAW, Γ point, dipole correction) then relaxed it for up to 12 steps, towards 0.12 eV/Å. Atoms tagged 0 stayed where the potentials put them, and those tagged 2 moved as one body. The undoped stacks' and crystalline oxides' values were calculated beforehand in the DFT code, with the same PAW files. A threshold shift is the vacuum step of a blank, which is the same stack with a layer of HfO₂, less this stack's.", "check_against_measurements": "This method missed its check: for six elements, differences between mean shifts were 0.32 V off, where 0.25 was allowed and predicting no change gives 0.44. That supports a large change's direction, and not its size. The other quantities are unchecked. No measured shift was compared for Ag. No measured shift was compared for Tl.", "limits": "There is no silicon channel, gate metal or fixed charge, and the layer was put at the interface by hand. The potentials have no explicit long-range electrostatics. PET-MAD's energies favour large dipoles more than r²SCAN's do, so it probably exaggerates differences between layers. The slab's free faces can set its gap. The melt's height is fixed by an assumed volume for each oxide, which the added thickness mostly repeats.", "note": "This is one small glass. Its step scatters from glass to glass by 0.6 to 1.2 V, depending on the layer, so only the mean of many is a prediction. A state's shares are as the DFT code divides it among the atoms, and another division would give other shares.", "zero_of_the_shifts": "The blank only adds HfO₂ to HfO₂, which should shift nothing, yet its vacuum step lies 0.26 ± 0.05 V from that of the stack with no layer, for an unknown cause. So the zero of these shifts is unsure by about that much, and those from the blank were mostly more negative than the measured ones.", "threshold_shift_of_all_cells_V": {"mean": -0.949, "standard_error": 0.081, "cells": 123, "mean_from_the_stack_with_no_layer": -0.672}, "r2SCAN": {"vacuum_step_hafnia_less_silica_eV": -0.744, "slab_gap_eV": 2.962, "highest_filled_state_shares": {"O": 0.48, "Si": 0.0, "Hf": 0.03, "Ag": 0.41, "Tl": 0.07}, "lowest_empty_state_shares": {"O": 0.4, "Si": 0.04, "Hf": 0.01, "Ag": 0.46, "Tl": 0.09}, "threshold_shift_V": -1.033, "largest_force_left_eV_per_angstrom": 0.08, "dopants": {"Ag": {"effective_coordination_number": 3.59, "oxygen_bond_angstrom": 2.362, "share_of_its_oxygens_on_Si": 0.53, "share_of_its_oxygens_on_Hf": 0.67}, "Tl": {"effective_coordination_number": 3.26, "oxygen_bond_angstrom": 2.629, "share_of_its_oxygens_on_Si": 0.33, "share_of_its_oxygens_on_Hf": 0.8}}, "Si_O_Si_bridges": 44, "oxygens_on_one_Si": 9, "O_O_bonds": 0}, "structure_from_the_learned_potentials": {"cell_angstrom": [10.5, 10.5, 29.0], "elements": "O O Si O Si Si Si O O O O Si O O O O O O O Si O Si O Si O Si Si O O Si O Si O O O O O Si O O Si O Si Si O O Si O O O O Si Si O O O Si O Si O O O O O O O O Si O Si Si O O O O O Hf O O Hf Hf Hf O O Hf O O O O O Hf O O Hf Hf Hf Hf O O O O O Hf O Hf O O O Hf O O O O O O O Hf Hf Hf Hf Hf O Hf Hf O O O O O O Hf O O Hf O O O Hf O O Hf O O O O Ag Ag Tl Tl Tl Ag O O O Ag Tl", "tags": "101011100100100101101010100100100100001110111010000001001110011101100010112121111111211222211212121111211221211222221111112121111111211112211111111111111111", "positions_angstrom": [[3.427, 1.499, 9.977], [4.858, 1.587, 7.526], [4.997, 6.96, 9.598], [4.294, 5.002, 6.604], [10.471, 5.905, 10.841], [2.713, 5.863, 14.426], [4.223, 10.354, 13.144], [9.667, 4.363, 6.009], [8.791, 8.791, 8.152], [1.579, 5.79, 10.882], [9.619, 6.216, 7.672], [8.195, 3.984, 6.63], [2.606, 10.216, 13.233], [8.882, 0.385, 5.058], [7.023, 5.058, 6.274], [9.92, 4.49, 10.234], [2.601, 3.229, 5.793], [4.422, 1.349, 12.482], [8.247, 2.328, 10.528], [2.325, 1.642, 5.894], [6.202, 7.39, 14.166], [7.65, 1.052, 5.903], [5.117, 9.395, 12.175], [9.894, 7.629, 8.409], [5.678, 0.525, 10.229], [5.708, 5.776, 6.861], [1.197, 8.036, 6.133], [6.279, 4.766, 12.9], [0.794, 8.129, 7.73], [0.125, 5.529, 6.578], [6.001, 8.28, 9.974], [8.999, 10.402, 8.158], [2.305, 1.253, 7.497], [3.243, 5.756, 12.898], [0.942, 1.291, 5.151], [7.701, 0.554, 7.455], [5.988, 5.991, 8.449], [3.509, 1.893, 8.404], [7.637, 10.088, 11.349], [5.052, 5.748, 10.724], [2.619, 6.758, 11.734], [0.524, 9.231, 5.28], [6.11, 9.595, 10.906], [4.778, 1.679, 10.932], [9.878, 6.14, 12.337], [8.339, 3.732, 8.226], [10.148, 6.41, 13.91], [3.242, 3.494, 8.413], [4.696, 9.592, 6.97], [5.389, 7.23, 6.2], [7.774, 2.646, 5.851], [4.857, 0.524, 6.268], [4.173, 8.086, 6.877], [7.411, 4.754, 10.542], [3.883, 7.493, 8.371], [3.593, 0.827, 5.285], [8.475, 3.802, 9.844], [1.731, 7.811, 12.568], [6.001, 4.615, 11.328], [1.544, 5.079, 7.238], [6.196, 0.616, 5.37], [9.709, 0.924, 12.214], [5.354, 3.16, 10.899], [10.067, 7.246, 9.973], [0.556, 6.672, 5.512], [9.455, 0.309, 9.631], [3.589, 7.546, 10.711], [10.387, 0.167, 5.638], [2.803, 8.039, 6.017], [2.924, 4.26, 7.008], [8.703, 0.825, 10.973], [10.269, 0.291, 7.248], [3.209, 0.757, 19.219], [8.582, 1.048, 21.132], [6.097, 4.488, 22.119], [3.322, 4.732, 15.371], [1.823, 6.234, 23.096], [4.977, 6.144, 20.508], [6.599, 9.287, 16.598], [5.632, 10.005, 18.282], [5.693, 6.226, 18.428], [5.24, 8.219, 15.637], [2.292, 2.625, 17.267], [8.409, 8.004, 21.132], [9.508, 0.986, 22.873], [5.017, 2.728, 20.674], [2.944, 8.176, 19.51], [6.096, 0.987, 22.126], [8.294, 2.735, 23.22], [3.152, 7.986, 23.057], [6.985, 6.24, 21.5], [5.685, 1.337, 17.39], [3.104, 7.401, 14.989], [1.823, 9.731, 23.099], [4.03, 8.082, 21.223], [6.986, 2.737, 21.501], [1.787, 2.224, 19.181], [8.292, 6.23, 23.216], [2.757, 4.244, 19.264], [8.568, 4.329, 17.334], [0.17, 5.654, 19.13], [1.149, 7.765, 17.835], [9.51, 4.486, 22.861], [5.114, 9.806, 20.494], [6.944, 2.91, 17.312], [3.148, 0.984, 23.047], [0.071, 2.728, 22.157], [3.595, 6.117, 17.826], [6.986, 9.738, 21.504], [8.491, 4.45, 21.186], [2.576, 6.218, 21.186], [8.291, 9.732, 23.226], [0.07, 6.233, 22.16], [0.07, 9.732, 22.169], [6.095, 7.988, 22.128], [0.783, 4.481, 23.933], [4.027, 4.409, 21.196], [4.047, 0.95, 21.226], [1.749, 8.825, 14.411], [9.091, 4.492, 19.222], [3.602, 4.17, 17.286], [6.616, 3.698, 15.529], [9.508, 7.986, 22.869], [2.031, 6.412, 19.127], [3.15, 4.488, 23.045], [10.321, 2.817, 19.243], [2.521, 2.602, 21.168], [2.766, 9.762, 21.386], [10.308, 7.982, 14.4], [8.523, 1.498, 17.203], [6.846, 5.513, 14.654], [5.411, 4.107, 18.064], [0.782, 0.986, 23.942], [9.08, 1.11, 19.081], [7.43, 5.854, 19.458], [4.764, 10.075, 14.634], [1.662, 9.89, 16.074], [1.822, 2.733, 23.094], [0.781, 7.98, 23.941], [7.469, 10.247, 19.382], [2.101, 9.514, 18.047], [5.982, 6.387, 16.441], [7.632, 2.753, 19.425], [0.572, 0.399, 18.783], [1.046, 5.711, 14.464], [3.624, 1.068, 16.181], [9.598, 9.529, 13.144], [10.177, 2.937, 15.884], [1.325, 2.21, 12.274], [7.464, 0.364, 15.007], [10.064, 6.357, 16.813], [4.01, 9.244, 17.262], [5.979, 8.063, 18.857], [8.878, 5.785, 14.699], [2.292, 8.96, 9.521], [8.683, 8.137, 18.614]]}, "structure_after_r2SCAN": {"cell_angstrom": [10.5, 10.5, 29.0], "elements": "O O Si O Si Si Si O O O O Si O O O O O O O Si O Si O Si O Si Si O O Si O Si O O O O O Si O O Si O Si Si O O Si O O O O Si Si O O O Si O Si O O O O O O O O Si O Si Si O O O O O Hf O O Hf Hf Hf O O Hf O O O O O Hf O O Hf Hf Hf Hf O O O O O Hf O Hf O O O Hf O O O O O O O Hf Hf Hf Hf Hf O Hf Hf O O O O O O Hf O O Hf O O O Hf O O Hf O O O O Ag Ag Tl Tl Tl Ag O O O Ag Tl", "tags": "101011100100100101101010100100100100001110111010000001001110011101100010112121111111211222211212121111211221211222221111112121111111211112211111111111111111", "positions_angstrom": [[3.437, 1.463, 9.965], [4.858, 1.587, 7.526], [5.006, 6.913, 9.597], [4.294, 5.002, 6.604], [10.514, 5.858, 10.778], [2.698, 5.695, 14.354], [4.233, 10.252, 13.076], [9.667, 4.363, 6.009], [8.791, 8.791, 8.152], [1.622, 5.726, 10.769], [9.619, 6.216, 7.672], [8.195, 3.984, 6.63], [2.607, 10.135, 13.12], [8.882, 0.385, 5.058], [7.023, 5.058, 6.274], [9.955, 4.457, 10.164], [2.601, 3.229, 5.793], [4.482, 1.257, 12.448], [8.292, 2.305, 10.537], [2.325, 1.642, 5.894], [6.178, 7.191, 14.06], [7.65, 1.052, 5.903], [5.155, 9.314, 12.124], [9.894, 7.629, 8.409], [5.673, 0.432, 10.164], [5.708, 5.776, 6.861], [1.197, 8.036, 6.133], [6.266, 4.601, 12.843], [0.794, 8.129, 7.73], [0.125, 5.529, 6.578], [6.052, 8.202, 9.955], [8.999, 10.402, 8.158], [2.305, 1.253, 7.497], [3.234, 5.591, 12.824], [0.942, 1.291, 5.151], [7.701, 0.554, 7.455], [5.988, 5.991, 8.449], [3.509, 1.893, 8.404], [7.656, 10.067, 11.319], [5.041, 5.64, 10.669], [2.663, 6.63, 11.674], [0.524, 9.231, 5.28], [6.15, 9.531, 10.863], [4.81, 1.596, 10.891], [9.92, 6.051, 12.272], [8.339, 3.732, 8.226], [10.157, 6.292, 13.847], [3.242, 3.494, 8.413], [4.696, 9.592, 6.97], [5.389, 7.23, 6.2], [7.774, 2.646, 5.851], [4.857, 0.524, 6.268], [4.173, 8.086, 6.877], [7.437, 4.726, 10.527], [3.883, 7.493, 8.371], [3.593, 0.827, 5.285], [8.504, 3.772, 9.837], [1.774, 7.689, 12.499], [6.012, 4.523, 11.27], [1.544, 5.079, 7.238], [6.196, 0.616, 5.37], [9.745, 0.864, 12.218], [5.413, 3.06, 10.81], [10.099, 7.233, 9.963], [0.556, 6.672, 5.512], [9.48, 0.294, 9.625], [3.648, 7.468, 10.706], [10.387, 0.167, 5.638], [2.803, 8.039, 6.017], [2.924, 4.26, 7.008], [8.739, 0.797, 10.977], [10.269, 0.291, 7.248], [3.232, 0.51, 19.104], [8.592, 0.784, 21.014], [6.102, 4.215, 22.003], [3.291, 4.54, 15.283], [1.827, 5.961, 22.98], [4.983, 5.881, 20.397], [6.588, 9.037, 16.51], [5.612, 9.769, 18.188], [5.68, 5.983, 18.335], [5.217, 7.994, 15.538], [2.266, 2.402, 17.161], [8.415, 7.736, 21.009], [9.512, 0.712, 22.757], [5.026, 2.458, 20.564], [2.965, 7.904, 19.401], [6.1, 0.714, 22.01], [8.298, 2.462, 23.104], [3.157, 7.713, 22.941], [6.99, 5.967, 21.384], [5.731, 1.071, 17.23], [3.092, 7.227, 14.911], [1.827, 9.458, 22.983], [4.034, 7.813, 21.118], [6.99, 2.463, 21.385], [1.791, 1.971, 19.081], [8.296, 5.956, 23.1], [2.78, 3.971, 19.157], [8.601, 4.057, 17.215], [0.188, 5.37, 19.044], [1.162, 7.503, 17.736], [9.514, 4.213, 22.745], [5.113, 9.535, 20.384], [6.951, 2.68, 17.19], [3.153, 0.71, 22.931], [0.076, 2.454, 22.041], [3.601, 5.851, 17.729], [6.99, 9.464, 21.388], [8.493, 4.181, 21.072], [2.585, 5.943, 21.077], [8.296, 9.458, 23.11], [0.075, 5.96, 22.044], [0.074, 9.458, 22.053], [6.1, 7.714, 22.012], [0.787, 4.208, 23.817], [4.035, 4.14, 21.09], [4.053, 0.682, 21.123], [1.781, 8.698, 14.308], [9.101, 4.233, 19.111], [3.609, 3.922, 17.178], [6.617, 3.495, 15.427], [9.512, 7.713, 22.753], [2.035, 6.147, 19.024], [3.155, 4.214, 22.929], [10.325, 2.553, 19.125], [2.53, 2.331, 21.057], [2.765, 9.492, 21.271], [10.346, 7.863, 14.319], [8.542, 1.244, 17.085], [6.85, 5.334, 14.585], [5.427, 3.861, 17.948], [0.787, 0.713, 23.826], [9.091, 0.853, 18.964], [7.425, 5.581, 19.342], [4.716, 9.887, 14.569], [1.671, 9.7, 16.002], [1.826, 2.459, 22.978], [0.786, 7.707, 23.825], [7.468, 9.994, 19.273], [2.093, 9.25, 17.964], [5.951, 6.17, 16.34], [7.636, 2.492, 19.307], [0.58, 0.132, 18.714], [1.038, 5.56, 14.382], [3.598, 0.877, 16.08], [9.593, 9.506, 13.207], [10.211, 2.688, 15.789], [1.416, 2.082, 12.342], [7.444, 0.143, 14.987], [10.017, 6.171, 16.734], [4.007, 9.0, 17.173], [6.023, 7.816, 18.743], [8.873, 5.66, 14.611], [2.295, 8.898, 9.596], [8.629, 7.907, 18.47]]}, "run_times": ["melt and quench of 2 cells with the learned potential PET-MAD, 64 runs (156 atoms): 1,989 to 6,281 s each on 4 vCPUs (AMD EPYC, Intel Xeon).", "r²SCAN relaxation, 124 runs (156 atoms): 122 to 889 s each on 16 vCPUs (AMD EPYC, Intel Xeon).", "HSE06 single point, 4 runs (156 atoms): 450 to 810 s each on 16 vCPUs (AMD EPYC, Intel Xeon)."]}